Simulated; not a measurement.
{"formula": "Hg7P4Br6", "space_group": "P2_1/c", "property": "effective masses", "method": {"name": "r²SCAN+rVV10 without spin–orbit coupling or phonons, as the bare bands' conductivity masses, averaged over each edge's carriers at 300 K", "program": "The DFT code and BoltzTraP2 26.3.1", "known_error": "In our tests against HSE06 with spin–orbit coupling, r²SCAN's mean masses were 8% off for the electrons of 12 semiconductors and 13% off for the holes of nine, which were mostly too light."}, "notes": ["A carrier's mass is the harmonic mean over directions.", "The distance to the next band is the least at one k-point, among the states within 0.1 eV of the edge.", "Coordinates of k are in the reciprocal axes of the conventional cell.", "The remaining notes are on the crystal's structure and ground state.", "The gap in r²SCAN+rVV10 is typically 20 to 30% too narrow, by our tests."], "structure": {"cell": {"a": 6.066, "b": 19.859, "c": 7.593, "beta": 104.43}, "sites": [["Hg", "2a", 0, 0, 0], ["Hg", "4e", 0.0897, 0.2347, 0.1842], ["Hg", "4e", 0.226, 0.5853, 0.9883], ["Hg", "4e", 0.4939, 0.6373, 0.5812], ["P", "4e", 0.1244, 0.1775, 0.9115], ["P", "4e", 0.1452, 0.6021, 0.6633], ["Br", "4e", 0.1863, 0.11, 0.4197], ["Br", "4e", 0.3613, 0.712, 0.1999], ["Br", "4e", 0.4012, 0.5194, 0.2803]], "relaxed_in": "r²SCAN+rVV10", "starting_structure": "a calculated one from the Materials Project"}, "values": {"electron_mass_mₑ": 0.35, "electron_masses_by_direction_mₑ": {"at 12° from the normal to the ab plane": 0.3, "at 12° from a": 0.36, "along b": 0.39}, "electron_density_of_states_mass_mₑ": 0.53, "effective_density_of_conduction_states_at_300_K_per_cm3": 9.7e+18, "conduction_bottom_at": "near k = (0.24, 0, −0.02)", "distance_to_the_next_conduction_band_eV": 0.28, "hole_mass_mₑ": 2.4, "hole_masses_by_direction_mₑ": {"at 12° from a": 1.7, "along b": 2.6, "at 12° from the normal to the ab plane": 3.6}, "hole_density_of_states_mass_mₑ": 3.8, "effective_density_of_valence_states_at_300_K_per_cm3": 1.9e+20, "valence_top_at": "near k = (0.54, 0.08, −0.28)", "distance_to_the_next_valence_band_eV": 0.0}, "ground_state": {"method": "r²SCAN+rVV10", "program": "dft", "energy_above_hull_meV_per_atom": 0, "magnetic_order": "none"}, "run_times": {"this_property": ["r²SCAN+rVV10 single point with band energies, 7 runs (34 atoms, 12 k-points): from 11 s (bands at 2 k-points) to 3.3 min (bands at 320 k-points) on 16 vCPUs (AMD EPYC), summing to 11 min.", "BoltzTraP2, band interpolation and Boltzmann transport (34 atoms, 14 bands, 707 irreducible k-points): 15 s on 4 vCPUs (Intel Xeon).", "Together these used 2.9 vCPU-hours."]}}